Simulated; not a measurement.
{"property": "binding of a point defect to a dislocation", "host": "GaN", "host_structure": "wurtzite", "dislocation": "threading screw (c-type) dislocation", "burgers_vector": "[0001], 5.18 Å long", "line": "[0001]", "form": "a bonding that the learned potential proposed", "defect": "Sc in place of Ga", "series": ["Substitutes for Ga, and its vacancy, at the threading screw (c-type) dislocation in GaN, by defect", "Sc in place of Ga at the dislocations of GaN, by dislocation"], "definition": "The defect's energy in the perfect crystal less that at its best place found at the core, each over the same cell without it, so that a positive value means attraction. The defect is defined by the atoms added and removed, and may take any shape. The main value has the Fermi level at the middle of each method's own gap, and on each side the charge that HSE06 makes stable there, among those found. The cores' own bands keep their filling.", "cell": "A periodic cell of 672 atoms, 10.4 Å long along the line, has two straight dislocations of opposite sign. Each lies 18 Å from the nearest other, and the cell was strained to cancel its mean stress, except along the line. One dislocation takes the defect.", "method": "Plane-wave PAW DFT in our DFT code, at 0 K, with no vibrations or spin–orbit coupling. Every run has a cutoff of 330 eV (the middle of its fade, and below the program's default for many elements) and Gaussian smearing of 0.01 eV. r²SCAN relaxed the structures, at its own lattice. The values in HSE06 and a dielectric-dependent r²SCAN hybrid (18.4% exact exchange, which is 1/ε∞ in r²SCAN) are single points on those. Each supercell's energy follows our DFT code's search for lower electronic states, magnetic ones included. The reference is a perfect supercell of 672 atoms with the same length along the line. Forces are under 0.02 eV/Å, at the k-point (¼, ¼, ¼). Charged cells have Kumagai and Oba's correction, with r²SCAN's static permittivity (a mean of 9.9), and the two cells are aligned by the potential at the atoms farthest from the cores. A charge counts only where our own test finds its carriers bound to the defect, and not spread through the cell or along a core. A carrier that only a hybrid's own relaxation would trap is missed.", "search": "At the core the learned potential PET-MAD made 62 relaxations, from unlike sites and from random leaps. At each charge of the main search another learned potential relaxed 42 starts. DFT relaxed 28 structures: the lowest of those and some sites picked for their strain or bonding, and at other charges its own lowest and some with a bond opened. The perfect crystal was searched likewise, with 3 in DFT.", "known_errors": "This kind of calculation missed its small check against measurements. In Si, r²SCAN binds neutral O 44% and neutral B 90% more strongly than measured, and neutral Au 53% more weakly, though measurements average over sites. A weaker check of sites, mostly against images of nitride alloys, passed with 9 of 10: in eight cases in GaN, AlN and diamond (four from one experiment) r²SCAN puts the solute on the observed side of the core, as its size alone would, and in GaN it picks the dislocation that gathers more Al, but not the one that gathers more Mg. Binding energies in other hosts, and the charge levels, are unchecked. In 15 repeats, a cell with 1.8 times the atoms changed r²SCAN's binding by 0.025 eV (3%) on average, and by up to 0.08 eV (20%) for a charged dopant in GaAs. In 5, a longer line changed it by 0.016 eV (1%) on average. In 29 random cases, two searches from different seeds, one twice as wide and neither with exchanges of atoms, gave main values within 0.05 eV in 25. For a vacancy and an interstitial in SiC they differed by 0.6 and 0.7 eV (19 and 66%). In 6 cases the energy at some charge differed by over 0.1 eV, so the other charges and the levels are less sure. On 67 bindings in 14 semiconductors, r²SCAN in VASP differed by 0.024 eV (2%) on average, and at most by 0.18 eV (43%), for Cu in InP. That leaves out five in which VASP ended in another spin state, and those in which it gave no value. In 58 tests of r²SCAN, PBEsol and RPBE on small cells, these settings gave forces within 0.5% of those at 600 eV with the default cores.", "charge": {"at_the_core": 0, "in_the_perfect_crystal": 0}, "binding_energy_eV": {"r²SCAN": 0.91, "HSE06": 0.89, "dielectric-dependent r²SCAN hybrid": 0.92}, "agreement": "All find attraction. They span 0.03 eV, or 3% of their mean size.", "by_charge": {"+2": {"r²SCAN at the core": "leaves holes in a band", "r²SCAN in the perfect crystal": "leaves holes in a band"}, "+1": {"r²SCAN at the core": "4 N at 2.04–2.27 Å, 1.0 μB, but not stable while the clean core is neutral, so the core itself may hold these carriers", "r²SCAN in the perfect crystal": "not calculated"}, "0": {"r²SCAN at the core": "4 N at 2.04–2.23 Å, 0.0 μB", "r²SCAN in the perfect crystal": "4 N at 2.06–2.07 Å, 0.0 μB", "binding_eV": {"r²SCAN": 0.91, "HSE06": 0.89}}, "−1": {"r²SCAN at the core": "4 N at 2.04–2.24 Å, 1.0 μB, and metastable, as freeing carriers to a band gains 0.17 eV", "r²SCAN in the perfect crystal": "not calculated"}, "−2": {"r²SCAN at the core": "5 N at 2.05–2.36 Å, 0.0 μB", "r²SCAN in the perfect crystal": "leaves electrons in a band"}}, "charge_levels": {"about": "Transitions between the charges that count, in eV above the perfect crystal's valence edge, so with no shallow, hydrogen-like ones. HSE06 has only the charges that r²SCAN makes stable in or near its gap, at the core or in the crystal. The core's are given only within the window in which the clean core stays neutral, as judged by the clean array's bands and by opening a bond to trap two carriers, with like trials of one.", "r²SCAN": {"crystal's_gap": 2.37, "in_the_perfect_crystal": "none found", "window": [1.02, 2.25], "at_the_core": "none found", "binding_eV_with_the_Fermi_level_at_the_window's_ends": [0.91, 0.91]}, "HSE06": {"crystal's_gap": 3.21, "in_the_perfect_crystal": "none found", "window": [1.36, 3.07], "at_the_core": {"0/−2": 2.98}, "binding_eV_with_the_Fermi_level_at_the_window's_ends": [0.89, 1.06]}}, "by_place": {"about": "r²SCAN's binding at each unlike place that it relaxed, with the charge 0 there and in the perfect crystal.", "columns": ["x from the core's middle (Å)", "y", "the clean site's volume (% over the crystal's)", "nearest atoms", "binding (eV)"], "rows": [[1.8, 1.9, 2.4, "4 N at 2.04–2.23 Å", 0.91], [0.2, -2.3, 4.3, "4 N at 2.08–2.19 Å", 0.78], [-2.8, -0.4, 0.9, "4 N at 2.05–2.20 Å", 0.77], [1.9, 0.2, -2.9, "4 N at 2.00–2.11 Å", 0.37], [-10.8, -8.9, 0.0, "4 N at 2.05–2.07 Å", 0.0, "between the dislocations"], [1.9, -3.5, -3.5, "4 N at 2.02–2.06 Å", -0.05], [0.2, -0.9, 9.0, "4 N + 1 Ga at 2.06–2.41 Å", -0.83]]}, "structures_in_r²SCAN": {"about": "Of the main states. Atoms are given in Å from the guest, with z along the line, and at the core y normal to {1-100}. The crystal's nearest neighbours are 1.95 Å apart. A Löwdin charge depends on its basis, and suits only a comparison of the two places.", "clean_core": {"period_ang": 5.18, "in_5.18_ang_of_line": {"rings_of_3_4_5_or_7_atoms": {"4": 2, "7": 12}, "atoms_without_their_four_usual_neighbours": {"Ga bonded to 1 Ga and 3 N": 2, "N bonded to 3 Ga and 1 N": 2}}, "shortest_and_longest_bonds_ang": {"Ga–N": [1.88, 2.18], "Ga–Ga": [2.25, 2.25], "N–N": [1.48, 1.48]}, "least_and_greatest_bond_angle_deg": [73, 135]}, "at_the_core": {"ang_from_the_core's_middle": 2.6, "clean_site's_Voronoi_volume_percent_over_the_crystal's": 2.4, "clean_site's_neighbours": {"N": 4}, "electron's_potential_energy_at_the_clean_site_over_the_far_atoms'_eV": -0.43, "nearest_atoms": "4 N at 2.04–2.23 Å", "ang_off_its_site": 0.2, "host_atoms_that_moved_over_0.3_bonds": 0, "Lowdin_charge_e": 1.23, "moment_added_to_the_cell_muB": 0.0, "atoms": ["Sc 0.00 0.00 0.00", "N -1.67 1.18 0.04", "N 1.59 1.20 -0.63", "N -0.08 0.41 2.11", "N 0.04 -1.82 -1.29", "Ga 0.13 -1.47 2.19", "Ga -1.64 1.20 -1.92", "N 1.58 -2.35 1.21", "N -1.68 -2.26 1.38", "N -0.01 0.35 -3.12", "Ga 1.64 -2.60 -0.79", "Ga 3.22 0.23 -0.26", "Ga 1.64 1.17 -2.58", "Ga 1.60 1.18 2.61", "Ga -3.14 0.28 1.22", "Ga 1.62 2.98 0.21", "Ga -1.55 2.99 0.69"]}, "in_the_perfect_crystal": {"nearest_atoms": "4 N at 2.06–2.07 Å", "ang_off_its_site": 0.04, "host_atoms_that_moved_over_0.3_bonds": 0, "Lowdin_charge_e": 1.21, "moment_added_to_the_cell_muB": 0.0, "relaxation_volume_from_the_cell's_pressure_ang3": 5.7, "atoms": ["Sc 0.00 0.00 0.00", "N 1.70 -0.98 -0.63", "N -1.70 -0.98 -0.63", "N 0.00 1.96 -0.63", "N 0.00 0.00 2.07", "N 0.00 0.00 -3.15", "Ga 1.62 -0.93 -2.57", "Ga -1.62 -0.93 -2.57", "Ga 0.00 1.87 -2.57", "Ga 1.62 -2.78 0.04", "Ga -1.62 -2.78 0.04", "Ga 3.22 -0.01 0.04", "Ga -3.22 -0.01 0.04", "Ga 1.60 2.79 0.04", "Ga -1.60 2.79 0.04", "Ga -1.60 -0.92 2.66", "Ga 1.60 -0.92 2.66", "Ga 0.00 1.85 2.66"]}}, "run_times": ["r²SCAN relaxation of the host alone in the dipole's cell, with a search for lower electronic states, in our DFT code (672 atoms): 733 s on 32 vCPUs (AMD EPYC).", "a search of a defect's sites and shapes, with the learned potential PET-MAD, 2 runs (672 atoms): 157 to 187 s each on 16 vCPUs (Intel Xeon).", "r²SCAN relaxation of the defect in the dipole's cell, with a search for lower electronic states, in our DFT code, 28 runs (672 atoms): 47 to 444 s each on one H100.", "relaxations with a learned potential, and not DFT, 8 runs (672 atoms): 6 to 13 s each on one shared H100.", "r²SCAN relaxation of the host after the guest has left, in the dipole's cell, with a search for lower electronic states, in our DFT code, 2 runs (672 atoms): 47 to 52 s each on one H100.", "HSE06 single point of the defect in the dipole's cell, with a search for lower electronic states, in our DFT code, 3 runs (672 atoms): 85 to 128 s each on one H100.", "HSE06 single point of the host alone in the dipole's cell, with a search for lower electronic states, in our DFT code (672 atoms): 83 s on one H200.", "r²SCAN relaxation of carriers that the clean core traps, in the dipole's cell, with a search for lower electronic states, in our DFT code, 8 runs (672 atoms): 875 to 9,835 s each on 32 vCPUs (AMD EPYC, AMD EPYC 9755, Intel Xeon).", "HSE06 single point of carriers that the clean core traps, in the dipole's cell, with a search for lower electronic states, in our DFT code (672 atoms): 83 s on one H200.", "HSE06 single point of carriers that the clean core traps, in the dipole's cell, with a search for lower electronic states, in our DFT code, which lacked memory, which ended unfinished, 2 runs: 1,740 to 2,451 s each on 60 vCPUs (AMD EPYC).", "HSE06 single point of carriers that the clean core traps, in the dipole's cell, with a search for lower electronic states, in our DFT code, 2 runs (672 atoms): 4,085 to 4,305 s each on 32 vCPUs (Intel Xeon).", "dielectric-dependent r²SCAN hybrid single point of the defect in the dipole's cell, with a search for lower electronic states, in our DFT code (672 atoms): 108 s on one H100.", "dielectric-dependent r²SCAN hybrid single point of the host alone in the dipole's cell, with a search for lower electronic states, in our DFT code (672 atoms): 111 s on one H100.", "r²SCAN relaxation of the host alone in the perfect supercell, with a search for lower electronic states, in our DFT code (672 atoms): 531 s on 32 vCPUs (AMD EPYC).", "r²SCAN relaxation of the defect in the perfect supercell, with a search for lower electronic states, in our DFT code, 3 runs (672 atoms): 46 to 57 s each on one H100.", "HSE06 single point of the defect in the perfect supercell, with a search for lower electronic states, in our DFT code (672 atoms): 83 s on one H100.", "HSE06 single point of the host alone in the perfect supercell, with a search for lower electronic states, in our DFT code (672 atoms): 81 s on one H100.", "dielectric-dependent r²SCAN hybrid single point of the defect in the perfect supercell, with a search for lower electronic states, in our DFT code (672 atoms): 107 s on one H100.", "dielectric-dependent r²SCAN hybrid single point of the host alone in the perfect supercell, with a search for lower electronic states, in our DFT code (672 atoms): 99 s on one H200."]}